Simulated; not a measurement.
{"series": "Ru(cyclo[CCHCHCHCHCH])(chd)* (chd is 1,3-cyclohexadiene, C6H8), on the clean faces of conductors", "what_changes": "the face", "about": "These values are gathered from the members' own records, and the series may have further members that aren't given here. A pair of members is compared in the methods that have both. The methods disagree on it if two put it in opposite orders, each by more than any stated margin, and it's otherwise too close to tell if one is within that margin. Signs are counted likewise. A percentage is null where the mean size is within the margin. Agreement between methods doesn't show that they're right.", "quantities": [{"quantity": "the energy of Ru(solid) + 12 CH4(g) → Ru(cyclo[CCHCHCHCHCH])(chd)* + 17.5 H2(g), in eV", "methods_and_checks": ["Plane-wave PAW DFT. rev-vdW-DF2 made the structures and vibrations, from starts that learned potentials proposed, and r²SCAN+rVV10, optB88-vdW and RPBE are single points on those structures. optB88-vdW is close kin to rev-vdW-DF2, so their agreement shows little, and RPBE has no dispersion, so it binds large fragments too weakly. A star marks what is adsorbed. Each fragment is alone in its cell on a clean face, where a film that grows is crowded and rough. Energies are electronic, with no zero-point energy unless they say so. Against 9 binding energies of H, O and small molecules on Ru, Rh and Ir, derived from measurements, the mean absolute error was 0.33 eV (29% of the mean size) in rev-vdW-DF2, 0.49 (43%) in r²SCAN+rVV10, 0.33 (29%) in optB88-vdW and 0.29 (25%) in RPBE. In rev-vdW-DF2, all of them were too strong. RPBE's error is mostly that of NH₃ and two alkanes, which it binds too weakly or not at all. In rev-vdW-DF2, 7 differences between them of over 0.2 eV (0.61 on average) were 25% off, and 100% had the right sign. So rev-vdW-DF2 missed our pass mark (0.2 eV and 25%, with differences under 50% off and 85% right in sign). Trends between faces are barely tested. No measured case had a halogen, a precursor or a large ligand, or was on Mo or a compound. In all 26 whole reactions that were checked against tabulated enthalpies (of metal halides, carbonyls and RuO₄), all four methods put the way from the gaseous precursor to the film too far uphill, by a mean 1.6 to 1.9 eV a molecule (47% to 57% of the mean size). Their spread doesn't show this error, and how it's shared among the steps is unknown."], "members": [{"member": "CsCl-type RuSi(110)", "rev-vdW-DF2": 11.82, "r²SCAN+rVV10": 13.31, "optB88-vdW": 11.75, "RPBE": 15.55}, {"member": "Ru(0001)", "note": "It has a ring that lies on the slab, and holds its Ru by only one carbon, so it's well on the way to splitting.", "rev-vdW-DF2": 10.14, "r²SCAN+rVV10": 11.42, "optB88-vdW": 10.21, "RPBE": 14.26}, {"member": "Ru(10-11)", "note": "It has a ring that lies on the slab, and holds its Ru by only one carbon, so it's well on the way to splitting.", "rev-vdW-DF2": 9.31, "r²SCAN+rVV10": 10.44, "optB88-vdW": 9.44, "RPBE": 13.6}, {"member": "Ru(10-15)", "note": "It has a ring that lies on the slab, and holds its Ru by only one carbon, so it's well on the way to splitting.", "rev-vdW-DF2": 8.39, "r²SCAN+rVV10": 9.45, "optB88-vdW": 8.59, "RPBE": 12.93}, {"member": "RuAl(100)", "rev-vdW-DF2": 11.27, "r²SCAN+rVV10": 13.03, "optB88-vdW": 11.07, "RPBE": 14.43}, {"member": "RuAl(110)", "note": "It has a ring that lies on the slab, and holds its Ru by only one carbon, so it's well on the way to splitting.", "rev-vdW-DF2": 10.84, "r²SCAN+rVV10": 12.18, "optB88-vdW": 10.9, "RPBE": 14.71}], "agreement": {"margin": 0.05, "all methods but RPBE": {"on_each_member's_sign": {"agree": 6, "disagree": 0}, "on_each_pair's_order": {"agree": 15, "disagree": 0}}, "all methods": {"on_each_member's_sign": {"agree": 6, "disagree": 0}, "on_each_pair's_order": {"agree": 14, "disagree": 1}}, "r²SCAN+rVV10 against rev-vdW-DF2": {"on_each_member's_sign": {"agree": 6, "disagree": 0}, "on_each_pair's_order": {"agree": 15, "disagree": 0}, "mean_difference": 1.34, "mean_absolute_difference_as_percent_of_the_mean_size": 13.0, "mean_absolute_difference_in_changes_between_members_as_percent_of_their_mean_size": 19.6}, "optB88-vdW against rev-vdW-DF2": {"on_each_member's_sign": {"agree": 6, "disagree": 0}, "on_each_pair's_order": {"agree": 15, "disagree": 0}, "mean_difference": 0.0317, "mean_absolute_difference_as_percent_of_the_mean_size": 1.2, "mean_absolute_difference_in_changes_between_members_as_percent_of_their_mean_size": 11.0}, "RPBE against rev-vdW-DF2": {"on_each_member's_sign": {"agree": 6, "disagree": 0}, "on_each_pair's_order": {"agree": 14, "disagree": 1}, "mean_difference": 3.95, "mean_absolute_difference_as_percent_of_the_mean_size": 38.4, "mean_absolute_difference_in_changes_between_members_as_percent_of_their_mean_size": 37.2}}}]}